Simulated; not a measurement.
{"formula": "AgBi3O2(PO4)2", "space_group": "P1", "property": "point defect", "of": {"defect": "interstitial H"}, "method": {"name": "r²SCAN supercell at one k-point, searched from several starting structures in PBEsol, corrected for its size, and set against HSE06's band edges", "program": "VASP 6.6.1, with our DFT code for the band edges and the permittivity, and pydefect 0.10.1 for the correction"}, "notes": ["Charges from +1 to −1 were calculated, in a supercell of 80 atoms whose images lie 10.8 Å apart. There, at one mean-value k-point, away from Γ, VASP relaxed twelve defect structures with PBEsol, and then, with r²SCAN, the best at each charge that the defect held. A relaxation stops, often at its first step in the second functional, once it is predicted to gain under 4 meV more in the first or 8 meV in the second, and that gain is counted. One that runs out of steps may have up to 50 meV left. The size correction (after Kumagai and Oba) uses a static permittivity of 17 to 32 by axis.", "The remaining notes are on the crystal's structure and ground state.", "r²SCAN puts Cu's and Ag's filled d levels too high, so such a compound's gap is typically 0.8 to 1.5 eV too narrow, and can close.", "With spin–orbit coupling a gap in r²SCAN is usually too narrow, so it needn't be nearer the real one than the gap without."], "caution": "Some of these results are doubtful; see the notes after them.", "structure": {"cell": {"a": 5.673, "b": 6.636, "c": 6.885, "alpha": 105.64, "beta": 109.56, "gamma": 99.34}, "sites": [["Ag", "1a", 0, 0, 0], ["Bi", "1a", 0.18, 0.5857, 0.072], ["Bi", "1a", 0.4304, 0.1922, 0.7336], ["Bi", "1a", 0.7499, 0.4104, 0.327], ["P", "1a", 0.3911, 0.6506, 0.6555], ["P", "1a", 0.8098, 0.9665, 0.4295], ["O", "1a", 0.2112, 0.6411, 0.4251], ["O", "1a", 0.2132, 0.5123, 0.7303], ["O", "1a", 0.3527, 0.3189, 0.064], ["O", "1a", 0.5036, 0.8876, 0.8157], ["O", "1a", 0.5965, 0.0818, 0.4408], ["O", "1a", 0.6054, 0.5406, 0.6436], ["O", "1a", 0.6696, 0.7254, 0.2754], ["O", "1a", 0.8249, 0.3502, 0.0138], ["O", "1a", 0.9751, 0.0839, 0.3334], ["O", "1a", 0.9912, 0.9746, 0.6555]], "relaxed_in": "r²SCAN", "starting_structure": "a guess, made by putting other elements into another crystal's structure, and relaxing or resizing it with learned potentials"}, "values": {"host_band_gap_eV": 3.72, "stable_charges": [1, 0, -1], "transition_levels": [{"charges": "+1/0", "above_valence_band_eV": 2.73, "below_conduction_band_eV": 0.99, "kind": "electron localised at the defect"}, {"charges": "0/-1", "above_valence_band_eV": 2.79, "below_conduction_band_eV": 0.93}], "formation_energy_with_fermi_level_at_valence_band_top_eV": {"+1": -0.81, "0": 1.92, "-1": 4.71}, "formation_energy_with_fermi_level_in_mid_gap_eV": 1.05, "growth_for_these_energies": {"chemical_potentials_from_elements_at_0_K_eV": {"H": -1.31}, "in_equilibrium_with": ["elemental Ag", "solid AgBi₆O₄(PO₄)₄ (structure by analogy)", "solid H₂O from the Materials Project", "solid Bi₃O₃(PO₄) (structure by analogy)", "solid BiPO₄ from the Materials Project"]}, "unpaired_electrons": {"+1": 0, "0": 1, "-1": 0}, "capture_of_a_carrier": {"charge_before": 0, "captures": "hole", "zero_phonon_line_eV": 2.73, "relaxation_energy_eV": 1.19, "mean_phonon_energy_meV": 46, "huang_rhys_factor": 25.8, "classical_barrier_to_nonradiative_capture_eV": 0.5, "emission_peak_if_radiative_eV": 1.55, "emission_width_at_300_K_eV": 0.65}}, "ground_state": {"method": "r²SCAN", "program": "our DFT code", "energy_above_hull_meV_per_atom": 5, "magnetic_order": "none"}, "notes_on_the_results": {"notes": ["Aligned by the mean electrostatic potential, HSE06's valence-band top lies 0.85 eV below r²SCAN's, and its conduction-band bottom 0.29 eV above r²SCAN's, whose gap is 2.58 eV with the supercell's settings. These values leave out spin–orbit coupling, which narrows the ground state's gap by 0.46 eV. Unless it is said below, a deep level stays put while those edges move, so its depth changes by that edge's shift.", "At the level (+1/0) the electron is localised on and around one Bi (one with 5 O neighbours). Its energy is taken from the orbital that it fills, in the distorted cell with that orbital empty, since r²SCAN would spread it out, and moves with the conduction-band bottom from r²SCAN to HSE06.", "At a charge of +1, it has 1 O at 0.98 Å. At a charge of −1, it has 1 Ag at 1.70 Å and 1 Bi at 2.00 Å. At a charge of 0 the defect has the localised electron. 41% of its orbital is on one Bi, with 23% on one Ag and 10% on one O nearby. The Bi's 5 bonds to O, of 2.16 to 2.48 Å, lengthen by between 0.02 and 0.45 Å.", "By these energies the crystal can't form from O₂ at 1000 K and 1 bar (−1.10 eV for O), so, of the growths that its competing phases allow, the one that needs the least of that gas is taken, whether or not it is the best. These energies put the crystal 5 meV per atom above its competing phases of other formulas, which is within the functional's error, so it is taken as level with them, which narrows the chemical potentials' range or fixes them. From H₂ gas at 1000 K and 1 bar, whatever else that would form, H⁺ costs −1.41 eV with the Fermi level at the valence-band top.", "At a charge of 0 the defect can capture a hole from the valence-band top, which frees 2.73 eV. The atoms then move, by 4.3 amu^½ Å in mass-weighted distance, and give 1.19 eV to phonons, so the emission peaks at 1.55 eV. Of that relaxation, 0.32 eV is the correction for the cell's size, mostly for the ions' polarisation beyond it. The motion and its forces are only those within the cell. By the forces that set off that motion, the phonons' mean energy is 46 meV, and so the Huang–Rhys factor is 26. That makes the band 0.55 eV wide at half its height in the cold, and 0.65 eV at 300 K. The two states' parabolas cross 0.50 eV up, which is the classical barrier to capture without light. Any error in HSE06's gap passes into these energies. Stiff modes rule the phonons' mean energy, so the Huang–Rhys factor is a lower bound. The hole is taken from its band's edge, though by this method it first traps itself in this crystal, by 0.95 eV, which would lower the zero-phonon line by as much. In our tests in GaN, this method's emission peaks were 0.15 to 0.9 eV too low.", "By this method an electron also traps itself in the perfect crystal, by 0.75 eV, so no more than the rest of its depth binds it to the defect.", "Steam and hydrogen's other gaseous compounds are counted only as solids at 0 K, so in a crystal that hydrogen reduces easily the true formation energy is higher. With the Fermi level less than 0.81 eV above the valence-band top its energy is below zero, so it would form until it had pushed the Fermi level back.", "The charge 0 is stable by only 0.03 eV, which is within this method's error, so it may not be stable at all. Only its likeliest places were calculated, so a lower one may have been missed. Only the nearest neighbours are listed, so longer bonds may be left out. In such a compound of Bi, HSE06's gap may be too wide as well as too narrow, and the levels' depths err with it. The edges' error also passes into the formation energies of charged states, and of those with a shallow or localised carrier."], "on_the_method": {"known_error": "This sort of defect wasn't checked systematically, but donors' levels deeper than 0.1 eV were 0.4 eV from measured ones on average, and anion vacancies' 0.6 eV; formation energies were 0.5 eV off for Schottky and Frenkel pairs, nearly all in halides, and a like calculation of neutral oxygen vacancies was 0.8 eV off."}}, "run_times": {"this_property": ["Our DFT code, r²SCAN single point (16 atoms, 48 k-points): 19 s on 4 vCPUs (AMD EPYC).", "Our DFT code, HSE06 single point with band energies (16 atoms, 48 k-points, bands at 3 k-points): 3.0 min on 16 vCPUs (AMD EPYC).", "Our DFT code, r²SCAN single point with band energies (16 atoms, 100 k-points, bands at 4 k-points): 12 s on 16 vCPUs (AMD EPYC).", "Our DFT code, r²SCAN DFPT Γ-point phonons, permittivity and Born charges with their ground state (16 atoms, 80 k-points, further k-points of its own for the field's response): 92 s on 16 vCPUs (AMD EPYC).", "pydefect, finite-size charge corrections, 17 runs: 2 to 4 s each on 4 vCPUs (AMD EPYC), summing to 47 s.", "Its runs, timed or not, include those on the perfect crystal, and any on an element, but not those behind its hull of competing phases."]}}